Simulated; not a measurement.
{"formula": "MgAl2O4", "space_group": "P3m1", "property": "surface energy and band edges", "of": {"face": "(0 0 0 1)", "terminations": ["Al, with 4 O at 0.68 Å beneath it as cut", "Mg, with Mg at 0.59 Å and O at 1.15 Å beneath it as cut"]}, "method": {"name": "r²SCAN on a slab", "program": "dft"}, "notes": ["The cut breaks 14.1 Mg–O (1.99 to 2.09 Å) and 3.5 Al–O (1.81 Å) bonds per nm², for the two new faces together.", "The slab's two sides differ, so its energy and stress are their means, and any pair of numbers is in the order of the terminations.", "The slab is bare and stoichiometric. A learned potential (PET-OMat) chose its cut.", "The remaining notes are on the crystal's structure and ground state.", "The gap in r²SCAN is typically 20 to 30% too narrow, by our tests."], "caution": "Some of these results are doubtful; see the notes after them.", "structure": {"cell": {"a": 5.713, "c": 14.005}, "sites": [["Mg", "1a", 0, 0, 0], ["Mg", "1a", 0, 0, 0.2491], ["Mg", "1a", 0, 0, 0.6223], ["Mg", "1b", "1/3", "2/3", 0.3379], ["Mg", "1b", "1/3", "2/3", 0.58], ["Mg", "1c", "2/3", "1/3", 0.9178], ["Al", "1b", "1/3", "2/3", 0.9611], ["Al", "1c", "2/3", "1/3", 0.2931], ["Al", "1c", "2/3", "1/3", 0.6696], ["Al", "3d", 0.1689, 0.8311, 0.7933], ["Al", "3d", 0.5002, 0.4998, 0.1267], ["Al", "3d", 0.8361, 0.1639, 0.458], ["O", "1a", 0, 0, 0.3857], ["O", "1a", 0, 0, 0.8584], ["O", "1b", "1/3", "2/3", 0.1967], ["O", "1b", "1/3", "2/3", 0.7219], ["O", "1c", "2/3", "1/3", 0.0558], ["O", "1c", "2/3", "1/3", 0.5405], ["O", "3d", 0.1539, 0.8461, 0.5301], ["O", "3d", 0.1845, 0.8155, 0.0472], ["O", "3d", 0.481, 0.519, 0.8726], ["O", "3d", 0.5206, 0.4794, 0.3808], ["O", "3d", 0.815, 0.185, 0.2042], ["O", "3d", 0.8369, 0.1631, 0.7171]], "relaxed_in": "r²SCAN", "starting_structure": "a calculated one from the Materials Project", "slab": {"atoms": 84, "thickness_A": 28.0, "surface_cell": {"a": 5.71, "b": 5.71, "gamma": 120.0}}}, "values": {"mean_surface_energy_J_per_m2": null, "ionisation_energy_eV": null, "electron_affinity_eV": null}, "ground_state": {"method": "r²SCAN", "program": "dft", "energy_above_hull_meV_per_atom": 9, "magnetic_order": "none"}, "notes_on_the_results": {"notes": ["As cut, the slab has an electric field inside, from a polar cut or from charge that passes between its sides, and it wasn't relaxed. Another termination of this face needn't have one. Such a field tilts a slab's levels, and makes its energy depend on its thickness. So its figures are unreliable, and none is given as a value.", "The remaining notes are on the crystal's structure and ground state.", "The crystal lies 9 meV per atom above another structure of this formula, a measured one (COD 9005807) in space group Fd-3m."], "on_the_method": {"known_error": "None applies, since it gives no value."}}, "run_times": {"this_property": ["The learned potential PET-OMat, first guess at the structure, which DFT may not use (42 atoms): 16 s on 4 vCPUs (AMD EPYC).", "The learned potential PET-OMat, screening and relaxations of candidate slabs, 9 runs: from 9 s (at most 128 atoms) to 9.8 min (at most 200 atoms, 6 faces) on 16 vCPUs, summing to 42 min.", "r²SCAN single point, 26 runs: from 17 s (168 atoms, 2 k-points, cell with vacuum) to 22 min (210 atoms, 40 k-points, cell with vacuum) on 16 vCPUs, summing to 2.1 h.", "r²SCAN single point, 6 runs (42 atoms): from 28 s (32 k-points) to 2.0 min (48 k-points) on 4 vCPUs (Intel Xeon), summing to 7.4 min.", "r²SCAN relaxation in a fixed cell, 7 runs (cell with vacuum): from 84 s (168 atoms, 4 k-points, 6 steps) to 14 min (210 atoms, 21 k-points, 6 steps) on 16 vCPUs (Intel Xeon), summing to 34 min.", "HSE06 single point with band energies (42 atoms, 36 k-points, bands at 1 k-point): 25 s on 16 vCPUs (AMD EPYC).", "r²SCAN single point with band energies (42 atoms, 36 k-points, bands at 1 k-point): 27 s on 4 vCPUs (Intel Xeon).", "r²SCAN single point with band energies, 2 runs (252 atoms, 6 k-points, bands at 14 k-points, cell with vacuum): 3.4 min each on 16 vCPUs (AMD EPYC).", "HSE06 single point, 3 runs (cell with vacuum): from 87 s (168 atoms, 2 k-points) to 7.5 min (126 atoms, 8 k-points) on 16 vCPUs, summing to 16 min.", "Together these used 60 vCPU-hours.", "These runs were for 8 cuts of its faces together."]}}